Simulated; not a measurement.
{"material": "amorphous Al₀.₆Si₀.₄O₀.₃₈N₀.₈₈ on 4H-SiC", "family": "amorphous insulators on GaN and silicon carbide", "design": {"channel": "4H-SiC", "host": "Al", "guest": "Si", "share": 0.4, "nitrogen": 0.7}, "what": "one periodic stack of amorphous Al₀.₆Si₀.₄O₀.₃₈N₀.₈₈ and 4H-SiC(0001), with two interfaces", "formula": "Al33C120H24N55O23Si142", "method": "Quenched from the melt with the learned potential PET-MAD, and partly relaxed in r²SCAN with the channel's inner planes held. The barriers use this stack's line-up, HSE06 edges for the channel, and dielectric-dependent PBE0 edges for the vibrating glass. The channel is two mirrored halves, whose backs are capped with hydrogen and face each other across a gap.", "check_against_measurements": {"summary": "Barriers for holes were compared with 18 photoemission values from three groups, mostly of simple oxides on GaN. A change of insulator within one group's values was 0.63 eV off, against 1.03 eV for predicting no change, but among the metal oxides alone it was hardly better than predicting no change. Barriers for electrons failed the same check (1.6 eV off, no better than no change), and oxynitrides, the interface's own dipole and the other properties are unchecked.", "properties": {"barrier for holes": {"bar": "missed, with an error in a change of 0.63 eV, where 0.5 was allowed and predicting no change gives 1.03", "least_change_taken_as_resolved": "0.65 eV"}}, "failed": {"barrier for electrons": "an error in a change of 1.63 eV, against a bar of 0.50 and 1.60 for predicting no change"}}, "known_limit": "Against 12 measured cases on GaN and SiC, ten of this method's conduction edges were within about 0.8 eV, as often high as low. MgO's was about 3 eV too low, and that of an oxide of Al and Ti 1.5 eV too high. So a change in the barrier for electrons between insulators was no better than predicting none.", "caveats": ["By our own rule, a cell is partly crystallised if its cations' strongest Bragg peak is over half a perfect crystal's. Glassy ones have 0.15 to 0.4 of it, and some lie between.", "The hybrid's gaps of these glasses can miss those of real films by about 2 eV either way. Silica's is 9.9 eV against a measured 8.9 (Afanas'ev and Stesmans, 2000), and MgO's barriers on GaN are 2.3 eV for holes and 0.1 for electrons, against a measured 1.2 and 2.8 (Supardan and colleagues, 2019)."], "quench_ps": 13.8, "partly_crystallised": false, "strongest_bragg_peak_of_the_cations": 0.391, "barriers_ev": {"electrons": 0.933, "holes": 0.897}, "r2scan_gap_at_one_k_point_ev": 2.521, "largest_force_left_ev_angstrom": 0.053, "structure_from_learned_potential": {"lattice_angstrom": [[9.228, 5.328, 0.0], [-9.228, 5.328, 0.0], [0.0, 0.0, 45.16]], "sites_fractional": [["Si", 0.9994, 0.494, 0.6068], ["Si", 0.1653, 0.8278, 0.6098], ["Si", 0.9982, 0.9959, 0.6076], ["Si", 0.1642, 0.3303, 0.6068], ["Si", 0.3314, 0.6623, 0.607], ["Si", 0.3355, 0.1649, 0.6075], ["Si", 0.5032, 0.4967, 0.6072], ["Si", 0.661, 0.8303, 0.6054], ["Si", 0.4973, 0.9983, 0.6084], ["Si", 0.6685, 0.3295, 0.6063], ["Si", 0.8365, 0.6617, 0.6058], ["Si", 0.8319, 0.161, 0.6082], ["C", 0.1646, 0.6633, 0.5936], ["C", 0.3298, 0.9959, 0.5939], ["C", 0.1671, 0.1644, 0.5939], ["C", 0.3336, 0.4959, 0.5936], ["C", 0.4958, 0.8311, 0.5927], ["C", 0.5009, 0.3294, 0.593], ["C", 0.6673, 0.665, 0.5929], ["C", 0.8321, 0.9966, 0.5932], ["C", 0.667, 0.1627, 0.5933], ["C", 0.8328, 0.4938, 0.5918], ["C", 0.0021, 0.8324, 0.5933], ["C", 0.9987, 0.328, 0.5929], ["Si", 0.1661, 0.6667, 0.5516], ["Si", 0.3322, 0.9989, 0.5518], ["Si", 0.1668, 0.1661, 0.5514], ["Si", 0.3333, 0.4992, 0.5514], ["Si", 0.4988, 0.8332, 0.5511], ["Si", 0.5001, 0.3324, 0.5511], ["Si", 0.6667, 0.6664, 0.5511], ["Si", 0.8333, 0.9996, 0.5512], ["Si", 0.6669, 0.1661, 0.5514], ["Si", 0.8332, 0.4987, 0.5506], ["Si", 0.001, 0.8336, 0.5515], ["Si", 0.9995, 0.3324, 0.5511], ["C", 0.1667, 0.5, 0.5372], ["C", 0.3333, 0.8333, 0.5372], ["C", 0.1667, 1.0, 0.5372], ["C", 0.3333, 0.3333, 0.5372], ["C", 0.5, 0.6667, 0.5372], ["C", 0.5, 0.1667, 0.5372], ["C", 0.6667, 0.5, 0.5372], ["C", 0.8333, 0.8333, 0.5372], ["C", 0.6667, 1.0, 0.5372], ["C", 0.8333, 0.3333, 0.5372], ["C", 0.0, 0.6667, 0.5372], ["C", 0.0, 0.1667, 0.5372], ["Si", 0.1667, 0.5, 0.4953], ["Si", 0.3333, 0.8333, 0.4953], ["Si", 0.1667, 1.0, 0.4953], ["Si", 0.3333, 0.3333, 0.4953], ["Si", 0.5, 0.6667, 0.4953], ["Si", 0.5, 0.1667, 0.4953], ["Si", 0.6667, 0.5, 0.4953], ["Si", 0.8333, 0.8333, 0.4953], ["Si", 0.6667, 1.0, 0.4953], ["Si", 0.8333, 0.3333, 0.4953], ["Si", 0.0, 0.6667, 0.4953], ["Si", 0.0, 0.1667, 0.4953], ["C", 0.1667, 0.6667, 0.4813], ["C", 0.3333, 0.0, 0.4813], ["C", 0.1667, 0.1667, 0.4813], ["C", 0.3333, 0.5, 0.4813], ["C", 0.5, 0.8333, 0.4813], ["C", 0.5, 0.3333, 0.4813], ["C", 0.6667, 0.6667, 0.4813], ["C", 0.8333, 0.0, 0.4813], ["C", 0.6667, 0.1667, 0.4813], ["C", 0.8333, 0.5, 0.4813], ["C", 0.0, 0.8333, 0.4813], ["C", 0.0, 0.3333, 0.4813], ["Si", 0.1667, 0.6667, 0.4395], ["Si", 0.3333, 0.0, 0.4395], ["Si", 0.1667, 0.1667, 0.4395], ["Si", 0.3333, 0.5, 0.4395], ["Si", 0.5, 0.8333, 0.4395], ["Si", 0.5, 0.3333, 0.4395], ["Si", 0.6667, 0.6667, 0.4395], ["Si", 0.8333, 0.0, 0.4395], ["Si", 0.6667, 0.1667, 0.4395], ["Si", 0.8333, 0.5, 0.4395], ["Si", 0.0, 0.8333, 0.4395], ["Si", 0.0, 0.3333, 0.4395], ["C", 1.0, 0.5, 0.4257], ["C", 0.1667, 0.8333, 0.4257], ["C", 0.0, 0.0, 0.4257], ["C", 0.1667, 0.3333, 0.4257], ["C", 0.3333, 0.6667, 0.4257], ["C", 0.3333, 0.1667, 0.4257], ["C", 0.5, 0.5, 0.4257], ["C", 0.6667, 0.8333, 0.4257], ["C", 0.5, 1.0, 0.4257], ["C", 0.6667, 0.3333, 0.4257], ["C", 0.8333, 0.6667, 0.4257], ["C", 0.8333, 0.1667, 0.4257], ["Si", 1.0, 0.5, 0.3838], ["Si", 0.1667, 0.8333, 0.3838], ["Si", 0.0, 0.0, 0.3838], ["Si", 0.1667, 0.3333, 0.3838], ["Si", 0.3333, 0.6667, 0.3838], ["Si", 0.3333, 0.1667, 0.3838], ["Si", 0.5, 0.5, 0.3838], ["Si", 0.6667, 0.8333, 0.3838], ["Si", 0.5, 1.0, 0.3838], ["Si", 0.6667, 0.3333, 0.3838], ["Si", 0.8333, 0.6667, 0.3838], ["Si", 0.8333, 0.1667, 0.3838], ["C", 0.1667, 0.6667, 0.3698], ["C", 0.3333, 0.0, 0.3698], ["C", 0.1667, 0.1667, 0.3698], ["C", 0.3333, 0.5, 0.3698], ["C", 0.5, 0.8333, 0.3698], ["C", 0.5, 0.3333, 0.3698], ["C", 0.6667, 0.6667, 0.3698], ["C", 0.8333, 0.0, 0.3698], ["C", 0.6667, 0.1667, 0.3698], ["C", 0.8333, 0.5, 0.3698], ["C", 0.0, 0.8333, 0.3698], ["C", 0.0, 0.3333, 0.3698], ["H", 0.1667, 0.6667, 0.3461], ["H", 0.3333, 0.0, 0.3461], ["H", 0.1667, 0.1667, 0.3461], ["H", 0.3333, 0.5, 0.3461], ["H", 0.5, 0.8333, 0.3461], ["H", 0.5, 0.3333, 0.3461], ["H", 0.6667, 0.6667, 0.3461], ["H", 0.8333, 0.0, 0.3461], ["H", 0.6667, 0.1667, 0.3461], ["H", 0.8333, 0.5, 0.3461], ["H", 0.0, 0.8333, 0.3461], ["H", 0.0, 0.3333, 0.3461], ["Si", 0.0044, 0.5177, 0.0001], ["Si", 0.1795, 0.8501, 0.9985], ["Si", 0.0042, 0.0063, 0.0007], ["Si", 0.1661, 0.3382, 0.9985], ["Si", 0.3326, 0.6687, 0.9997], ["Si", 0.3416, 0.1763, 0.0013], ["Si", 0.5016, 0.5069, 0.0008], ["Si", 0.6692, 0.8395, 0.9999], ["Si", 0.5066, 0.0087, 0.001], ["Si", 0.671, 0.342, 0.9986], ["Si", 0.8315, 0.6738, 0.9988], ["Si", 0.8401, 0.1789, 0.9991], ["C", 0.1718, 0.6788, 0.0138], ["C", 0.3399, 0.0101, 0.0151], ["C", 0.17, 0.1736, 0.0135], ["C", 0.3328, 0.5019, 0.0139], ["C", 0.5012, 0.8374, 0.0133], ["C", 0.5047, 0.3418, 0.0143], ["C", 0.6673, 0.6728, 0.0146], ["C", 0.8369, 0.0077, 0.0137], ["C", 0.6727, 0.1752, 0.0137], ["C", 0.8359, 0.5085, 0.0139], ["C", 0.0044, 0.839, 0.0124], ["C", 0.0052, 0.3465, 0.0127], ["Si", 0.1674, 0.669, 0.0556], ["Si", 0.334, 0.0013, 0.0562], ["Si", 0.1673, 0.1682, 0.0557], ["Si", 0.3328, 0.4998, 0.0557], ["Si", 0.5001, 0.8338, 0.0554], ["Si", 0.5011, 0.3348, 0.0559], ["Si", 0.6668, 0.6675, 0.0559], ["Si", 0.8335, 0.001, 0.0556], ["Si", 0.668, 0.1683, 0.0554], ["Si", 0.8336, 0.5014, 0.0555], ["Si", 0.0007, 0.8337, 0.0551], ["Si", 0.001, 0.3359, 0.0553], ["C", 0.1667, 0.5, 0.0696], ["C", 0.3333, 0.8333, 0.0696], ["C", 0.1667, 1.0, 0.0696], ["C", 0.3333, 0.3333, 0.0696], ["C", 0.5, 0.6667, 0.0696], ["C", 0.5, 0.1667, 0.0696], ["C", 0.6667, 0.5, 0.0696], ["C", 0.8333, 0.8333, 0.0696], ["C", 0.6667, 1.0, 0.0696], ["C", 0.8333, 0.3333, 0.0696], ["C", 0.0, 0.6667, 0.0696], ["C", 0.0, 0.1667, 0.0696], ["Si", 0.1667, 0.5, 0.1115], ["Si", 0.3333, 0.8333, 0.1115], ["Si", 0.1667, 1.0, 0.1115], ["Si", 0.3333, 0.3333, 0.1115], ["Si", 0.5, 0.6667, 0.1115], ["Si", 0.5, 0.1667, 0.1115], ["Si", 0.6667, 0.5, 0.1115], ["Si", 0.8333, 0.8333, 0.1115], ["Si", 0.6667, 1.0, 0.1115], ["Si", 0.8333, 0.3333, 0.1115], ["Si", 0.0, 0.6667, 0.1115], ["Si", 0.0, 0.1667, 0.1115], ["C", 0.1667, 0.6667, 0.1255], ["C", 0.3333, 0.0, 0.1255], ["C", 0.1667, 0.1667, 0.1255], ["C", 0.3333, 0.5, 0.1255], ["C", 0.5, 0.8333, 0.1255], ["C", 0.5, 0.3333, 0.1255], ["C", 0.6667, 0.6667, 0.1255], ["C", 0.8333, 0.0, 0.1255], ["C", 0.6667, 0.1667, 0.1255], ["C", 0.8333, 0.5, 0.1255], ["C", 0.0, 0.8333, 0.1255], ["C", 0.0, 0.3333, 0.1255], ["Si", 0.1667, 0.6667, 0.1673], ["Si", 0.3333, 0.0, 0.1673], ["Si", 0.1667, 0.1667, 0.1673], ["Si", 0.3333, 0.5, 0.1673], ["Si", 0.5, 0.8333, 0.1673], ["Si", 0.5, 0.3333, 0.1673], ["Si", 0.6667, 0.6667, 0.1673], ["Si", 0.8333, 0.0, 0.1673], ["Si", 0.6667, 0.1667, 0.1673], ["Si", 0.8333, 0.5, 0.1673], ["Si", 0.0, 0.8333, 0.1673], ["Si", 0.0, 0.3333, 0.1673], ["C", 1.0, 0.5, 0.1811], ["C", 0.1667, 0.8333, 0.1811], ["C", 0.0, 0.0, 0.1811], ["C", 0.1667, 0.3333, 0.1811], ["C", 0.3333, 0.6667, 0.1811], ["C", 0.3333, 0.1667, 0.1811], ["C", 0.5, 0.5, 0.1811], ["C", 0.6667, 0.8333, 0.1811], ["C", 0.5, 1.0, 0.1811], ["C", 0.6667, 0.3333, 0.1811], ["C", 0.8333, 0.6667, 0.1811], ["C", 0.8333, 0.1667, 0.1811], ["Si", 1.0, 0.5, 0.223], ["Si", 0.1667, 0.8333, 0.223], ["Si", 0.0, 0.0, 0.223], ["Si", 0.1667, 0.3333, 0.223], ["Si", 0.3333, 0.6667, 0.223], ["Si", 0.3333, 0.1667, 0.223], ["Si", 0.5, 0.5, 0.223], ["Si", 0.6667, 0.8333, 0.223], ["Si", 0.5, 1.0, 0.223], ["Si", 0.6667, 0.3333, 0.223], ["Si", 0.8333, 0.6667, 0.223], ["Si", 0.8333, 0.1667, 0.223], ["C", 0.1667, 0.6667, 0.237], ["C", 0.3333, 0.0, 0.237], ["C", 0.1667, 0.1667, 0.237], ["C", 0.3333, 0.5, 0.237], ["C", 0.5, 0.8333, 0.237], ["C", 0.5, 0.3333, 0.237], ["C", 0.6667, 0.6667, 0.237], ["C", 0.8333, 0.0, 0.237], ["C", 0.6667, 0.1667, 0.237], ["C", 0.8333, 0.5, 0.237], ["C", 0.0, 0.8333, 0.237], ["C", 0.0, 0.3333, 0.237], ["H", 0.1667, 0.6667, 0.2607], ["H", 0.3333, 0.0, 0.2607], ["H", 0.1667, 0.1667, 0.2607], ["H", 0.3333, 0.5, 0.2607], ["H", 0.5, 0.8333, 0.2607], ["H", 0.5, 0.3333, 0.2607], ["H", 0.6667, 0.6667, 0.2607], ["H", 0.8333, 0.0, 0.2607], ["H", 0.6667, 0.1667, 0.2607], ["H", 0.8333, 0.5, 0.2607], ["H", 0.0, 0.8333, 0.2607], ["H", 0.0, 0.3333, 0.2607], ["Si", 0.5014, 0.5475, 0.8928], ["N", 0.99, 0.4781, 0.6454], ["O", 0.6412, 0.675, 0.912], ["N", 0.6822, 0.8362, 0.9619], ["Al", 0.5948, 0.1032, 0.7718], ["Al", 0.5198, 0.3501, 0.943], ["Al", 0.2653, 0.7849, 0.8728], ["N", 0.7475, 0.6422, 0.7334], ["O", 0.708, 0.9302, 0.8592], ["Al", 0.1659, 0.1681, 0.6608], ["N", 0.8466, 0.6082, 0.7902], ["N", 0.5316, 0.2192, 0.7534], ["N", 0.351, 0.026, 0.7075], ["N", 0.3756, 0.7924, 0.6964], ["N", 0.9972, 0.1987, 0.8595], ["Si", 0.3581, 0.6355, 0.7103], ["N", 0.207, 0.0964, 0.7543], ["Al", 0.8215, 0.1022, 0.8781], ["Al", 0.5873, 0.6659, 0.6659], ["Al", 0.1825, 0.5256, 0.8953], ["N", 0.0077, 0.3927, 0.9105], ["N", 0.3957, 0.3871, 0.7527], ["N", 0.0369, 0.7514, 0.7521], ["N", 0.6331, 0.8567, 0.8068], ["N", 0.2164, 0.1696, 0.9064], ["N", 0.8022, 0.7336, 0.8403], ["N", 0.6407, 0.3733, 0.8286], ["O", 0.0125, 0.022, 0.9635], ["Si", 0.7871, 0.1275, 0.7191], ["Al", 0.8365, 0.0013, 0.9481], ["N", 0.3424, 0.5247, 0.9089], ["O", 0.1413, 0.3109, 0.6442], ["O", 0.6501, 0.8318, 0.6419], ["N", 0.4791, 0.922, 0.7548], ["Si", 0.0337, 0.2443, 0.8244], ["N", 0.9623, 0.4634, 0.7531], ["N", 0.0081, 0.8507, 0.7032], ["O", 0.0825, 0.7447, 0.8535], ["O", 0.0059, 0.5544, 0.9632], ["Si", 0.9907, 0.8386, 0.8434], ["Al", 0.9454, 0.2932, 0.7721], ["O", 0.9139, 0.2998, 0.8117], ["N", 0.3446, 0.1801, 0.6478], ["N", 0.1194, 0.3484, 0.7509], ["N", 0.9224, 0.2852, 0.7039], ["Al", 0.756, 0.2898, 0.8325], ["O", 0.8521, 0.8748, 0.7627], ["O", 0.0717, 0.9062, 0.8129], ["N", 0.7107, 0.1959, 0.8746], ["N", 0.2121, 0.5969, 0.8562], ["Si", 0.9941, 0.6037, 0.7749], ["O", 0.1711, 0.2022, 0.6973], ["Si", 0.8476, 0.5005, 0.6573], ["O", 0.5041, 0.0194, 0.9649], ["Al", 0.548, 0.498, 0.7234], ["N", 0.1713, 0.3316, 0.9574], ["N", 0.1749, 0.5331, 0.6988], ["N", 0.5108, 0.6152, 0.8558], ["O", 0.8264, 0.5122, 0.9081], ["Al", 0.2953, 0.4727, 0.7708], ["O", 0.3242, 0.6527, 0.6426], ["Si", 0.8569, 0.7238, 0.7637], ["Si", 0.4522, 0.9381, 0.7176], ["N", 0.49, 0.603, 0.7006], ["Si", 0.381, 0.2141, 0.8936], ["Al", 0.3359, 0.9985, 0.6639], ["Al", 0.8195, 0.8361, 0.7145], ["Al", 0.5775, 0.961, 0.8343], ["O", 0.0921, 0.6092, 0.8039], ["N", 0.4376, 0.0998, 0.9137], ["N", 0.8282, 0.1516, 0.6475], ["Al", 0.8314, 0.5184, 0.9456], ["Si", 0.3307, 0.5068, 0.9462], ["N", 0.422, 0.1597, 0.8612], ["Al", 0.3328, 0.5479, 0.8349], ["Si", 0.5113, 0.344, 0.6605], ["N", 0.216, 0.8716, 0.9602], ["N", 0.7801, 0.1257, 0.7592], ["O", 0.9105, 0.4636, 0.8517], ["Si", 0.5133, 0.0873, 0.8803], ["N", 0.5878, 0.1183, 0.814], ["N", 0.9163, 0.0948, 0.9133], ["N", 0.349, 0.1921, 0.8034], ["Al", 0.8153, 0.993, 0.7836], ["Al", 0.8127, 0.9681, 0.6641], ["N", 0.4485, 0.9187, 0.8654], ["N", 0.5292, 0.3434, 0.6981], ["Al", 0.4725, 0.7717, 0.7756], ["Al", 0.0576, 0.1052, 0.8849], ["Al", 0.7386, 0.558, 0.8227], ["O", 0.7731, 0.7732, 0.6771], ["N", 0.674, 0.3586, 0.9616], ["Al", 0.9206, 0.657, 0.7169], ["O", 0.3635, 0.6339, 0.7475], ["N", 0.5011, 0.3895, 0.9031], ["Al", 0.2006, 0.2468, 0.7335], ["O", 0.2017, 0.3778, 0.8184], ["N", 0.9984, 0.9974, 0.6466], ["Si", 0.3734, 0.0301, 0.9482], ["N", 0.8583, 0.1774, 0.9619], ["Si", 0.9819, 0.2635, 0.9344], ["N", 0.7929, 0.9863, 0.7048], ["N", 0.9985, 0.1188, 0.7982], ["Al", 0.1811, 0.1605, 0.9453], ["O", 0.025, 0.942, 0.8707], ["N", 0.1703, 0.8292, 0.6499], ["N", 0.8091, 0.6674, 0.9609], ["Al", 0.8535, 0.3899, 0.8899], ["Al", 0.9792, 0.8228, 0.6629], ["Si", 0.0668, 0.5914, 0.839], ["N", 0.6201, 0.1143, 0.7054], ["Al", 0.9957, 0.3246, 0.6653], ["Al", 0.2177, 0.6817, 0.6684], ["N", 0.4953, 0.516, 0.9609], ["Al", 0.1826, 0.6957, 0.9464], ["Si", 0.666, 0.7737, 0.8416], ["O", 0.8682, 0.5186, 0.6924], ["Si", 0.6652, 0.6795, 0.9477], ["Si", 0.4842, 0.2131, 0.826], ["Si", 0.3878, 0.2307, 0.7669], ["N", 0.3501, 0.1756, 0.9622], ["Si", 0.515, 0.1973, 0.716], ["Al", 0.1622, 0.9404, 0.7289], ["O", 0.3782, 0.6154, 0.7987], ["N", 0.6745, 0.3378, 0.6472], ["O", 0.2017, 0.7016, 0.9078], ["N", 0.4965, 0.0169, 0.6455], ["Al", 0.6625, 0.152, 0.6623], ["N", 0.8622, 0.6513, 0.6422], ["N", 0.306, 0.6378, 0.9624], ["Al", 0.1452, 0.0704, 0.7944], ["N", 0.5189, 0.4931, 0.6449], ["Si", 0.0498, 0.4252, 0.7245]]}, "structure_after_r2scan": {"lattice_angstrom": [[9.228, 5.328, 0.0], [-9.228, 5.328, 0.0], [0.0, 0.0, 45.16]], "sites_fractional": [["Si", 0.9987, 0.4924, 0.6067], ["Si", 0.1648, 0.8262, 0.6095], ["Si", 0.997, 0.994, 0.6074], ["Si", 0.1631, 0.329, 0.6067], ["Si", 0.3301, 0.6606, 0.6068], ["Si", 0.3346, 0.1638, 0.6072], ["Si", 0.5023, 0.4952, 0.607], ["Si", 0.6595, 0.8279, 0.6052], ["Si", 0.4962, 0.9969, 0.6082], ["Si", 0.6675, 0.3282, 0.6061], ["Si", 0.8358, 0.66, 0.6058], ["Si", 0.8304, 0.1587, 0.608], ["C", 0.1636, 0.6618, 0.5934], ["C", 0.329, 0.9949, 0.5938], ["C", 0.166, 0.1632, 0.5939], ["C", 0.3328, 0.4944, 0.5936], ["C", 0.4949, 0.8296, 0.5927], ["C", 0.5001, 0.328, 0.5929], ["C", 0.6667, 0.6636, 0.5929], ["C", 0.8309, 0.9946, 0.5932], ["C", 0.6662, 0.1616, 0.5933], ["C", 0.832, 0.4924, 0.5918], ["C", 0.0012, 0.8309, 0.5933], ["C", 0.9976, 0.3265, 0.5929], ["Si", 0.1659, 0.6664, 0.5515], ["Si", 0.332, 0.9986, 0.5517], ["Si", 0.1667, 0.1659, 0.5514], ["Si", 0.3331, 0.4989, 0.5514], ["Si", 0.4986, 0.8329, 0.5512], ["Si", 0.5, 0.3322, 0.551], ["Si", 0.6666, 0.6662, 0.5511], ["Si", 0.833, 0.9993, 0.5512], ["Si", 0.6669, 0.1658, 0.5514], ["Si", 0.833, 0.4983, 0.5507], ["Si", 0.0009, 0.8333, 0.5514], ["Si", 0.9992, 0.332, 0.5511], ["C", 0.1667, 0.5, 0.5372], ["C", 0.3333, 0.8333, 0.5372], ["C", 0.1667, 1.0, 0.5372], ["C", 0.3333, 0.3333, 0.5372], ["C", 0.5, 0.6667, 0.5372], ["C", 0.5, 0.1667, 0.5372], ["C", 0.6667, 0.5, 0.5372], ["C", 0.8333, 0.8333, 0.5372], ["C", 0.6667, 1.0, 0.5372], ["C", 0.8333, 0.3333, 0.5372], ["C", 0.0, 0.6667, 0.5372], ["C", 0.0, 0.1667, 0.5372], ["Si", 0.1667, 0.5, 0.4953], ["Si", 0.3333, 0.8333, 0.4953], ["Si", 0.1667, 1.0, 0.4953], ["Si", 0.3333, 0.3333, 0.4953], ["Si", 0.5, 0.6667, 0.4953], ["Si", 0.5, 0.1667, 0.4953], ["Si", 0.6667, 0.5, 0.4953], ["Si", 0.8333, 0.8333, 0.4953], ["Si", 0.6667, 1.0, 0.4953], ["Si", 0.8333, 0.3333, 0.4953], ["Si", 0.0, 0.6667, 0.4953], ["Si", 0.0, 0.1667, 0.4953], ["C", 0.1667, 0.6667, 0.4813], ["C", 0.3333, 0.0, 0.4813], ["C", 0.1667, 0.1667, 0.4813], ["C", 0.3333, 0.5, 0.4813], ["C", 0.5, 0.8333, 0.4813], ["C", 0.5, 0.3333, 0.4813], ["C", 0.6667, 0.6667, 0.4813], ["C", 0.8333, 0.0, 0.4813], ["C", 0.6667, 0.1667, 0.4813], ["C", 0.8333, 0.5, 0.4813], ["C", 0.0, 0.8333, 0.4813], ["C", 0.0, 0.3333, 0.4813], ["Si", 0.1667, 0.6667, 0.4395], ["Si", 0.3333, 0.0, 0.4395], ["Si", 0.1667, 0.1667, 0.4395], ["Si", 0.3333, 0.5, 0.4395], ["Si", 0.5, 0.8333, 0.4395], ["Si", 0.5, 0.3333, 0.4395], ["Si", 0.6667, 0.6667, 0.4395], ["Si", 0.8333, 0.0, 0.4395], ["Si", 0.6667, 0.1667, 0.4395], ["Si", 0.8333, 0.5, 0.4395], ["Si", 0.0, 0.8333, 0.4395], ["Si", 0.0, 0.3333, 0.4395], ["C", 1.0, 0.5, 0.4257], ["C", 0.1667, 0.8333, 0.4257], ["C", 0.0, 0.0, 0.4257], ["C", 0.1667, 0.3333, 0.4257], ["C", 0.3333, 0.6667, 0.4257], ["C", 0.3333, 0.1667, 0.4257], ["C", 0.5, 0.5, 0.4257], ["C", 0.6667, 0.8333, 0.4257], ["C", 0.5, 1.0, 0.4257], ["C", 0.6667, 0.3333, 0.4257], ["C", 0.8333, 0.6667, 0.4257], ["C", 0.8333, 0.1667, 0.4257], ["Si", 1.0, 0.5, 0.3838], ["Si", 0.1667, 0.8333, 0.3838], ["Si", 0.0, 0.0, 0.3838], ["Si", 0.1667, 0.3333, 0.3838], ["Si", 0.3333, 0.6667, 0.3838], ["Si", 0.3333, 0.1667, 0.3838], ["Si", 0.5, 0.5, 0.3838], ["Si", 0.6667, 0.8333, 0.3838], ["Si", 0.5, 1.0, 0.3838], ["Si", 0.6667, 0.3333, 0.3838], ["Si", 0.8333, 0.6667, 0.3838], ["Si", 0.8333, 0.1667, 0.3838], ["C", 0.1667, 0.6667, 0.3698], ["C", 0.3333, 0.0, 0.3698], ["C", 0.1667, 0.1667, 0.3698], ["C", 0.3333, 0.5, 0.3698], ["C", 0.5, 0.8333, 0.3698], ["C", 0.5, 0.3333, 0.3698], ["C", 0.6667, 0.6667, 0.3698], ["C", 0.8333, 0.0, 0.3698], ["C", 0.6667, 0.1667, 0.3698], ["C", 0.8333, 0.5, 0.3698], ["C", 0.0, 0.8333, 0.3698], ["C", 0.0, 0.3333, 0.3698], ["H", 0.1667, 0.6667, 0.3461], ["H", 0.3333, 0.0, 0.3461], ["H", 0.1667, 0.1667, 0.3461], ["H", 0.3333, 0.5, 0.3461], ["H", 0.5, 0.8333, 0.3461], ["H", 0.5, 0.3333, 0.3461], ["H", 0.6667, 0.6667, 0.3461], ["H", 0.8333, 0.0, 0.3461], ["H", 0.6667, 0.1667, 0.3461], ["H", 0.8333, 0.5, 0.3461], ["H", 0.0, 0.8333, 0.3461], ["H", 0.0, 0.3333, 0.3461], ["Si", 0.0018, 0.5141, 0.0002], ["Si", 0.1767, 0.8463, 0.9986], ["Si", 0.0025, 0.0036, 0.0008], ["Si", 0.164, 0.3353, 0.9987], ["Si", 0.3304, 0.666, 0.9996], ["Si", 0.3392, 0.1729, 0.0014], ["Si", 0.4994, 0.5046, 0.0011], ["Si", 0.6669, 0.8365, 1.0], ["Si", 0.5045, 0.006, 0.001], ["Si", 0.6689, 0.3388, 0.9986], ["Si", 0.8295, 0.671, 0.9987], ["Si", 0.8374, 0.1759, 0.9992], ["C", 0.1696, 0.6756, 0.0138], ["C", 0.338, 0.0073, 0.015], ["C", 0.1685, 0.1712, 0.0135], ["C", 0.3312, 0.4999, 0.0139], ["C", 0.4994, 0.8352, 0.0131], ["C", 0.5026, 0.3393, 0.0141], ["C", 0.6656, 0.6705, 0.0146], ["C", 0.8353, 0.0052, 0.0136], ["C", 0.6705, 0.1724, 0.0137], ["C", 0.8338, 0.506, 0.0138], ["C", 0.0024, 0.8365, 0.0123], ["C", 0.0031, 0.3438, 0.0126], ["Si", 0.1671, 0.6686, 0.0556], ["Si", 0.3338, 0.0009, 0.0562], ["Si", 0.1671, 0.1677, 0.0557], ["Si", 0.3325, 0.4994, 0.0557], ["Si", 0.4997, 0.8333, 0.0554], ["Si", 0.5007, 0.3343, 0.0558], ["Si", 0.6664, 0.667, 0.0559], ["Si", 0.8332, 0.0005, 0.0555], ["Si", 0.6676, 0.1679, 0.0554], ["Si", 0.8332, 0.5009, 0.0554], ["Si", 0.0003, 0.8331, 0.0551], ["Si", 0.0007, 0.3355, 0.0553], ["C", 0.1667, 0.5, 0.0696], ["C", 0.3333, 0.8333, 0.0696], ["C", 0.1667, 1.0, 0.0696], ["C", 0.3333, 0.3333, 0.0696], ["C", 0.5, 0.6667, 0.0696], ["C", 0.5, 0.1667, 0.0696], ["C", 0.6667, 0.5, 0.0696], ["C", 0.8333, 0.8333, 0.0696], ["C", 0.6667, 1.0, 0.0696], ["C", 0.8333, 0.3333, 0.0696], ["C", 0.0, 0.6667, 0.0696], ["C", 0.0, 0.1667, 0.0696], ["Si", 0.1667, 0.5, 0.1115], ["Si", 0.3333, 0.8333, 0.1115], ["Si", 0.1667, 1.0, 0.1115], ["Si", 0.3333, 0.3333, 0.1115], ["Si", 0.5, 0.6667, 0.1115], ["Si", 0.5, 0.1667, 0.1115], ["Si", 0.6667, 0.5, 0.1115], ["Si", 0.8333, 0.8333, 0.1115], ["Si", 0.6667, 1.0, 0.1115], ["Si", 0.8333, 0.3333, 0.1115], ["Si", 0.0, 0.6667, 0.1115], ["Si", 0.0, 0.1667, 0.1115], ["C", 0.1667, 0.6667, 0.1255], ["C", 0.3333, 0.0, 0.1255], ["C", 0.1667, 0.1667, 0.1255], ["C", 0.3333, 0.5, 0.1255], ["C", 0.5, 0.8333, 0.1255], ["C", 0.5, 0.3333, 0.1255], ["C", 0.6667, 0.6667, 0.1255], ["C", 0.8333, 0.0, 0.1255], ["C", 0.6667, 0.1667, 0.1255], ["C", 0.8333, 0.5, 0.1255], ["C", 0.0, 0.8333, 0.1255], ["C", 0.0, 0.3333, 0.1255], ["Si", 0.1667, 0.6667, 0.1673], ["Si", 0.3333, 0.0, 0.1673], ["Si", 0.1667, 0.1667, 0.1673], ["Si", 0.3333, 0.5, 0.1673], ["Si", 0.5, 0.8333, 0.1673], ["Si", 0.5, 0.3333, 0.1673], ["Si", 0.6667, 0.6667, 0.1673], ["Si", 0.8333, 0.0, 0.1673], ["Si", 0.6667, 0.1667, 0.1673], ["Si", 0.8333, 0.5, 0.1673], ["Si", 0.0, 0.8333, 0.1673], ["Si", 0.0, 0.3333, 0.1673], ["C", 1.0, 0.5, 0.1811], ["C", 0.1667, 0.8333, 0.1811], ["C", 0.0, 0.0, 0.1811], ["C", 0.1667, 0.3333, 0.1811], ["C", 0.3333, 0.6667, 0.1811], ["C", 0.3333, 0.1667, 0.1811], ["C", 0.5, 0.5, 0.1811], ["C", 0.6667, 0.8333, 0.1811], ["C", 0.5, 1.0, 0.1811], ["C", 0.6667, 0.3333, 0.1811], ["C", 0.8333, 0.6667, 0.1811], ["C", 0.8333, 0.1667, 0.1811], ["Si", 1.0, 0.5, 0.223], ["Si", 0.1667, 0.8333, 0.223], ["Si", 0.0, 0.0, 0.223], ["Si", 0.1667, 0.3333, 0.223], ["Si", 0.3333, 0.6667, 0.223], ["Si", 0.3333, 0.1667, 0.223], ["Si", 0.5, 0.5, 0.223], ["Si", 0.6667, 0.8333, 0.223], ["Si", 0.5, 1.0, 0.223], ["Si", 0.6667, 0.3333, 0.223], ["Si", 0.8333, 0.6667, 0.223], ["Si", 0.8333, 0.1667, 0.223], ["C", 0.1667, 0.6667, 0.237], ["C", 0.3333, 0.0, 0.237], ["C", 0.1667, 0.1667, 0.237], ["C", 0.3333, 0.5, 0.237], ["C", 0.5, 0.8333, 0.237], ["C", 0.5, 0.3333, 0.237], ["C", 0.6667, 0.6667, 0.237], ["C", 0.8333, 0.0, 0.237], ["C", 0.6667, 0.1667, 0.237], ["C", 0.8333, 0.5, 0.237], ["C", 0.0, 0.8333, 0.237], ["C", 0.0, 0.3333, 0.237], ["H", 0.1667, 0.6667, 0.2607], ["H", 0.3333, 0.0, 0.2607], ["H", 0.1667, 0.1667, 0.2607], ["H", 0.3333, 0.5, 0.2607], ["H", 0.5, 0.8333, 0.2607], ["H", 0.5, 0.3333, 0.2607], ["H", 0.6667, 0.6667, 0.2607], ["H", 0.8333, 0.0, 0.2607], ["H", 0.6667, 0.1667, 0.2607], ["H", 0.8333, 0.5, 0.2607], ["H", 0.0, 0.8333, 0.2607], ["H", 0.0, 0.3333, 0.2607], ["Si", 0.4955, 0.5385, 0.8931], ["N", 0.9889, 0.4755, 0.6453], ["O", 0.6351, 0.6671, 0.912], ["N", 0.6786, 0.8313, 0.9618], ["Al", 0.5906, 0.0953, 0.7719], ["Al", 0.5154, 0.3477, 0.9438], ["Al", 0.2568, 0.7765, 0.8729], ["N", 0.7437, 0.6362, 0.733], ["O", 0.6989, 0.9192, 0.8593], ["Al", 0.1645, 0.1659, 0.6607], ["N", 0.8375, 0.5968, 0.7901], ["N", 0.5275, 0.2113, 0.7535], ["N", 0.3481, 0.0201, 0.7074], ["N", 0.3733, 0.787, 0.696], ["N", 0.9866, 0.1832, 0.8597], ["Si", 0.3551, 0.6298, 0.7098], ["N", 0.2037, 0.0894, 0.7543], ["Al", 0.8124, 0.0899, 0.8785], ["Al", 0.5861, 0.6624, 0.6658], ["Al", 0.1768, 0.5184, 0.8954], ["N", 0.0018, 0.3842, 0.9102], ["N", 0.3936, 0.3798, 0.7525], ["N", 0.03, 0.7421, 0.7524], ["N", 0.6254, 0.8459, 0.8067], ["N", 0.2099, 0.1615, 0.9063], ["N", 0.796, 0.7246, 0.8402], ["N", 0.6355, 0.3625, 0.8284], ["O", 0.0103, 0.0181, 0.9635], ["Si", 0.7846, 0.1214, 0.7193], ["Al", 0.8339, 0.9962, 0.9488], ["N", 0.3371, 0.5178, 0.9089], ["O", 0.1388, 0.3076, 0.6441], ["O", 0.6478, 0.8282, 0.6418], ["N", 0.4754, 0.9146, 0.7546], ["Si", 0.0267, 0.2333, 0.825], ["N", 0.9587, 0.4534, 0.7535], ["N", 0.0054, 0.8444, 0.7032], ["O", 0.0752, 0.7349, 0.8535], ["O", 0.0023, 0.5509, 0.9632], ["Si", 0.984, 0.8295, 0.8436], ["Al", 0.9446, 0.2835, 0.7725], ["O", 0.9073, 0.2895, 0.8121], ["N", 0.3433, 0.178, 0.6475], ["N", 0.1179, 0.3413, 0.7506], ["N", 0.9205, 0.2785, 0.7039], ["Al", 0.7494, 0.2782, 0.8327], ["O", 0.8463, 0.8658, 0.7631], ["O", 0.0662, 0.8997, 0.8133], ["N", 0.7036, 0.1857, 0.8749], ["N", 0.2058, 0.589, 0.8562], ["Si", 0.986, 0.5925, 0.775], ["O", 0.1707, 0.1978, 0.6972], ["Si", 0.8468, 0.4977, 0.6573], ["O", 0.5008, 0.0161, 0.9649], ["Al", 0.545, 0.4919, 0.7231], ["N", 0.169, 0.3272, 0.9575], ["N", 0.1708, 0.5286, 0.6989], ["N", 0.5044, 0.6044, 0.8557], ["O", 0.822, 0.5051, 0.9081], ["Al", 0.2938, 0.4667, 0.7699], ["O", 0.3203, 0.6495, 0.6423], ["Si", 0.8507, 0.7148, 0.7639], ["Si", 0.4492, 0.9317, 0.7174], ["N", 0.4863, 0.5961, 0.7002], ["Si", 0.3749, 0.2043, 0.894], ["Al", 0.3338, 0.995, 0.6637], ["Al", 0.8161, 0.8292, 0.7141], ["Al", 0.5686, 0.9494, 0.8342], ["O", 0.0832, 0.5998, 0.8042], ["N", 0.4278, 0.0869, 0.9134], ["N", 0.826, 0.148, 0.6473], ["Al", 0.828, 0.5132, 0.9455], ["Si", 0.3261, 0.5018, 0.9463], ["N", 0.4161, 0.1513, 0.8614], ["Al", 0.3257, 0.5375, 0.835], ["Si", 0.5099, 0.3407, 0.6604], ["N", 0.2131, 0.8666, 0.9603], ["N", 0.7767, 0.1186, 0.7591], ["O", 0.9032, 0.453, 0.852], ["Si", 0.5061, 0.0766, 0.8803], ["N", 0.5801, 0.1074, 0.814], ["N", 0.9097, 0.0863, 0.9136], ["N", 0.3438, 0.1833, 0.8034], ["Al", 0.8087, 0.9839, 0.7836], ["Al", 0.8108, 0.9639, 0.6639], ["N", 0.4405, 0.9085, 0.8652], ["N", 0.5268, 0.3371, 0.6979], ["Al", 0.4659, 0.7636, 0.7756], ["Al", 0.0491, 0.0926, 0.8852], ["Al", 0.732, 0.5474, 0.823], ["O", 0.7713, 0.7689, 0.6768], ["N", 0.6703, 0.3535, 0.9614], ["Al", 0.9178, 0.6515, 0.717], ["O", 0.3627, 0.6279, 0.747], ["N", 0.4948, 0.3804, 0.9037], ["Al", 0.1986, 0.2396, 0.7334], ["O", 0.1953, 0.3658, 0.8201], ["N", 0.9971, 0.9945, 0.6464], ["Si", 0.3686, 0.0243, 0.9484], ["N", 0.855, 0.1727, 0.9619], ["Si", 0.9765, 0.2563, 0.9343], ["N", 0.7888, 0.9795, 0.7047], ["N", 0.993, 0.1126, 0.7977], ["Al", 0.1779, 0.1568, 0.9452], ["O", 0.0174, 0.9295, 0.8715], ["N", 0.1691, 0.8265, 0.6496], ["N", 0.8039, 0.661, 0.9607], ["Al", 0.8453, 0.3796, 0.8902], ["Al", 0.9791, 0.8199, 0.6628], ["Si", 0.0592, 0.581, 0.8394], ["N", 0.6175, 0.1083, 0.7052], ["Al", 0.9928, 0.321, 0.6653], ["Al", 0.2132, 0.6763, 0.6681], ["N", 0.4914, 0.5121, 0.9609], ["Al", 0.1783, 0.6908, 0.9465], ["Si", 0.659, 0.7632, 0.8417], ["O", 0.8664, 0.5141, 0.6925], ["Si", 0.6612, 0.675, 0.9477], ["Si", 0.4787, 0.2036, 0.8261], ["Si", 0.3846, 0.2232, 0.7671], ["N", 0.3471, 0.1715, 0.962], ["Si", 0.5119, 0.1911, 0.7161], ["Al", 0.158, 0.9328, 0.7292], ["O", 0.3687, 0.6055, 0.7986], ["N", 0.6733, 0.3351, 0.6471], ["O", 0.1943, 0.6931, 0.9079], ["N", 0.4948, 0.016, 0.6453], ["Al", 0.6606, 0.1477, 0.6622], ["N", 0.8634, 0.6486, 0.6421], ["N", 0.3021, 0.6332, 0.9622], ["Al", 0.1402, 0.0631, 0.7945], ["N", 0.5199, 0.4906, 0.6447], ["Si", 0.0468, 0.4181, 0.7246]]}, "definitions": "The barrier for holes is the channel's valence edge less the insulator's, and that for electrons is the insulator's conduction edge less the channel's. By our own rule, the glass's valence edge passes over one filled level for every 20 anions, which in oxides usually puts it 0.2 to 0.7 eV under the highest, and with nitrogen can put it further. Its conduction edge passes over up to as many empty levels that are spread over fewer than ten atoms.", "run_times": ["r²SCAN and HSE06 on the channel's crystal (8 atoms): 8 s on 16 vCPUs (Intel Xeon).", "melt, quench and vibrations of the glass with PET-MAD, 6 runs (131 atoms): 1,250 to 4,583 s each on 4 vCPUs (AMD EPYC, Intel Xeon).", "r²SCAN relaxation of the glass in the DFT code, 6 runs (131 atoms): 103 to 404 s each on 16 vCPUs (AMD EPYC, Intel Xeon).", "levels of the glass in the DFT code, once with HSE06 and twice with dielectric-dependent PBE0, 6 runs (131 atoms): 139 to 274 s each on 16 vCPUs (AMD EPYC).", "melt and quench of the insulator on the channel with PET-MAD, 10 runs (301 atoms): 587 to 1,867 s each on 16 vCPUs (AMD EPYC, Intel Xeon).", "r²SCAN relaxation of the stack in the DFT code, 10 runs (397 atoms): 137 to 647 s each on 16 vCPUs (Intel Xeon)."]}